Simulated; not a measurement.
{"formula": "Nb5Ge3", "space_group": "P6_3/mcm", "property": "Bader charges", "method": {"name": "r²SCAN, with Bader's analysis of the density", "program": "our DFT code", "known_error": "In our tests on over 100 crystals, our DFT code's and VASP's mean charges of an element differed by 0.01 e in the median, and by about 0.3 e at most, in perchlorates, where our DFT code's match a calculation with all the electrons."}, "notes": ["A Bader charge is not an oxidation state: in a salt it's usually smaller, and in an alloy it also counts how the atoms share the space.", "Our own script averages the atoms' charges, and gives any maximum of the density on a bond between two like atoms of a non-metal or metalloid to those atoms.", "Electrons between the atoms, as in an electride, count as an atom's unless the density has a maximum there.", "The remaining notes are on the crystal's structure and ground state.", "A real form can lie above another if it is made at high pressure or temperature. DFT can also misrank two forms, as r²SCAN puts rutile above anatase, and hcp Co above bcc."], "caution": "The crystal's structure or ground state is in some doubt; see the notes after the results.", "values": {"mean_charges_e": {"Nb": 0.78, "Ge": -1.3}, "mean_basin_volumes_Å3": {"Nb": 15.9, "Ge": 18.6}}, "structure": {"cell": {"a": 7.673, "c": 5.309}, "sites": [["Nb", "4d", "1/3", "2/3", 0], ["Nb", "6g", 0.2498, 0, 0.25], ["Ge", "6g", 0.6088, 0, 0.25]], "relaxed_in": "r²SCAN", "starting_structure": "a calculated one from the Materials Project"}, "ground_state": {"method": "r²SCAN", "program": "our DFT code", "energy_above_hull_meV_per_atom": 78, "magnetic_order": "none"}, "notes_on_the_results": {"notes": ["The remaining notes are on the crystal's structure and ground state.", "The crystal lies 78 meV per atom above another structure of this formula, one from Alexandria in space group I4/mcm."]}, "run_times": {"this_property": ["Our DFT code, r²SCAN single point with Bader charges (16 atoms, 490 k-points): 54 s on 4 vCPUs (Intel Xeon)."]}}